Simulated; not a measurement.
{"formula": "RbNaTe5", "space_group": "Cm", "property": "effective masses", "method": {"name": "r²SCAN+rVV10 without spin–orbit coupling or phonons, as the bare bands' conductivity masses, averaged over each edge's carriers at 300 K", "program": "Our DFT code and BoltzTraP2 26.3.1"}, "notes": ["A carrier's mass is the harmonic mean over directions.", "The distance to the next band is the least at one k-point, among the states within 0.1 eV of the edge.", "Spin–orbit coupling on its heavy atoms can change the masses markedly.", "Coordinates of k are in the reciprocal axes of the conventional cell.", "The remaining notes are on the crystal's structure and ground state.", "The ground state's two gaps alone don't show whether spin–orbit coupling has inverted the bands."], "caution": "Some of these results are doubtful; see the notes after them.", "values": {"electron_mass_mₑ": 0.16, "electron_masses_by_direction_mₑ": {"at 28° from [101]": 0.058, "along b": 1.8, "at 11° from [10−1]": 2.6}, "electron_density_of_states_mass_mₑ": 0.6, "effective_density_of_conduction_states_at_300_K_per_cm3": 1.2e+19, "conduction_bottom_at": "zone-boundary point k = (0, 0, 0.5)", "distance_to_the_next_conduction_band_eV": 0.75, "hole_mass_mₑ": 0.33, "hole_masses_by_direction_mₑ": {"along b": 0.18, "at 12° from c": 0.47, "at 12° from the normal to the bc plane": 0.81}, "hole_density_of_states_mass_mₑ": 0.4, "effective_density_of_valence_states_at_300_K_per_cm3": 6.3e+18, "valence_top_at": "Γ", "distance_to_the_next_valence_band_eV": 1.05}, "structure": {"cell": {"a": 11.088, "b": 8.968, "c": 5.65, "beta": 114.85}, "sites": [["Rb", "2a", 0, 0, 0], ["Na", "2a", 0.4104, 0, 0.7673], ["Te", "2a", 0.6897, 0, 0.344], ["Te", "4b", 0.087, 0.2616, 0.5844], ["Te", "4b", 0.2797, 0.2411, 0.0973]], "relaxed_in": "r²SCAN+rVV10", "starting_structure": "a calculated one from the Open Quantum Materials Database"}, "ground_state": {"method": "r²SCAN+rVV10", "program": "our DFT code", "energy_above_hull_meV_per_atom": 56, "magnetic_order": "none"}, "repeats": [{"of": "a calculation of effective masses", "report": ["Carrier masses, on the structure that our DFT code relaxed, by BoltzTraP2 on VASP's bands in r²SCAN+rVV10 without spin–orbit coupling, whose gap is 0.14 eV. They are averaged over the carriers in all of a band edge's valleys at 300 K, with one relaxation time. Below, k is in the reciprocal axes of the conventional cell.", "Electrons, whose edge lies at the zone-boundary point k = (0, 0, 0.5): 0.057 mₑ at 28° from [101], 1.75 along b and 2.63 at 11° from [10−1], with a harmonic mean of 0.16. Their density-of-states mass, with all bands and valleys, is 0.60 mₑ. At the edge's own wavevector, the next band lies 0.84 eV higher. Among the states within 0.1 eV of the edge, that vertical distance falls to about 0.75 eV.", "Holes, whose edge lies at Γ: 0.17 mₑ along b, 0.47 at 12° from the normal to the ab plane and 0.81 at 12° from a, with a harmonic mean of 0.33. Their density-of-states mass, with all bands and valleys, is 0.39 mₑ. At the edge's own wavevector, the next band lies 1.22 eV lower. Among the states within 0.1 eV of the edge, that vertical distance falls to about 1.05 eV.", "Each run chooses its own uniform k-mesh, which here has 245 points, so part of any difference from another run may be the mesh's."], "run_times": {"this_calculation": ["BoltzTraP2, band interpolation and Boltzmann transport (7 atoms, 3 bands, 585 irreducible k-points): 7 s on 4 vCPUs (AMD EPYC)."]}}], "notes_on_the_results": {"notes": ["The gap of these bands, 0.15 eV, is well under HSE06's with spin–orbit coupling, 0.44, so a light band's mass is probably too light.", "The remaining notes are on the crystal's structure and ground state.", "In r²SCAN+rVV10, a gap as narrow as this crystal's is often half the real one, or less."], "on_the_method": {"known_error": "These bands' gap is far from HSE06's, which our tests don't cover, and a light band's mass can then be off by a factor of two or more."}}, "run_times": {"this_property": ["Our DFT code, r²SCAN+rVV10 single point with band energies, 5 runs (7 atoms, 96 k-points): from 14 s (bands at 264 k-points) to 22 s (bands at 320 k-points) on 16 vCPUs (Intel Xeon), summing to 90 s.", "BoltzTraP2, band interpolation and Boltzmann transport (7 atoms, 3 bands, 585 irreducible k-points): 5 s on 4 vCPUs (AMD EPYC).", "Together these used 24 vCPU-minutes."]}}